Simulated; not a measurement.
{"formula": "LaZr", "space_group": "Pbcm", "property": "orbital make-up of the electronic states", "method": {"name": "r²SCAN, with Löwdin's projections of the states", "program": "our DFT code", "known_error": "In our tests on 61 crystals, our DFT code and VASP agreed within 0.05 eV on a centre and 1 point on a share nine times in ten, but another choice of orbitals often changes a share by 10 to 60% of itself, and typically moves a centre by 0.1 eV, or by 0.3 for an early metal's d and 0.7 for a metal's p."}, "notes": ["Our DFT code projects the states on free atoms' orbitals, made orthogonal by Löwdin's method, and our own script averages over energy, so counts and shares are approximate.", "A shell's centre is the mean energy of the middle 80% of its filled states, over all its element's atoms, and its marks are the means around their 10% and 90% points. Its count includes its share of the bonds, so a formally empty shell has one too.", "Energies are from the Fermi level, and states are counted down to −12 eV, or −17 for La 5d and Zr 4d. A shell may have gaps between its marks, so its centre is a mean and needn't be a level. Weight in a distant band can pull a mark far out, and the centre too.", "Densities of states are of both spins, and are converged to about 5%, except beside narrow peaks and in dips. Those at the Fermi level are averaged over about 0.1 eV, so beside a steep edge they take in its tail.", "The rest of the states lies in shells that aren't named, such as most elements' outer s, or in no orbital, as between the atoms. Most metals' empty p shells aren't projected on, so their neighbours' counts and shares take in part of that weight.", "The d shell of La is wide enough to take in part of the neighbours' states, so its weight in the filled states and at the Fermi level can be too high.", "The f shell of La is empty in the free atom, so its count is mixed in from other states, and its weight in the filled states and at the Fermi level depends much on the projection."], "values": {"filled_shells": {"La 5d": {"electrons_per_atom": 2.4, "centre_eV": -1.17, "lower_mark_eV": -2.2, "upper_mark_eV": -0.3}, "La 4f": {"electrons_per_atom": 0.1, "centre_eV": -0.75, "lower_mark_eV": -1.7, "upper_mark_eV": -0.1}, "Zr 4d": {"electrons_per_atom": 3.0, "centre_eV": -1.24, "lower_mark_eV": -2.2, "upper_mark_eV": -0.3}}, "states_at_the_fermi_level_per_eV_per_atom": 1.21, "mean_states_per_eV_per_atom_in_ranges_from_the_fermi_level": {"−1.5 to 0 eV": 1.38, "−0.3 to 0 eV": 1.04, "0 to 0.3 eV": 1.36, "0 to 1.5 eV": 1.61}, "shares_at_the_fermi_level_percent": {"Zr 4d": 42, "La 5d": 40, "La 4f": 5, "the rest": 13}, "states_at_the_fermi_level_per_eV_per_atom_of_its_element": {"La 5d": 0.95, "La 4f": 0.13, "Zr 4d": 1.02}}, "structure": {"cell": {"a": 8.092, "b": 5.682, "c": 5.364}, "sites": [["La", "4d", 0.1653, 0.0294, 0.25], ["Zr", "4d", 0.4181, 0.5877, 0.25]], "relaxed_in": "r²SCAN", "starting_structure": "a calculated one from the Open Quantum Materials Database"}, "ground_state": {"method": "r²SCAN", "program": "our DFT code", "energy_above_hull_meV_per_atom": 107, "magnetic_order": "none"}, "notes_on_the_results": {"notes": ["Within 1.5 eV of the Fermi level the density of states, per eV and atom and averaged over about 0.1 eV, is highest (2.44) at +1.45 eV. Within 1.5 eV of the Fermi level it is lowest (1.00) at −0.15 eV."]}, "run_times": {"this_property": ["Our DFT code, r²SCAN single point with density of states (8 atoms, 210 k-points, 1,152-point k-mesh for the density of states): 43 s on 16 vCPUs (Intel Xeon)."]}}